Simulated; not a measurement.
{"formula": "Ti2Ru3Ga", "space_group": "P4/mmm", "property": "plasma frequency and Fermi velocity", "method": {"name": "r²SCAN", "program": "The DFT code and BoltzTraP2 26.3.1", "known_error": "In our tests on 28 metals, its plasma frequencies missed the measured ones by 13% in the median and were mostly too high, most of all in the magnets Fe and FeSn, at 1.7 and 2.6 times the measured."}, "notes": ["BoltzTraP2 interpolated the bands from 528 irreducible k-points. The sums over the Fermi surface are at 300 K, without spin–orbit coupling. The plasma frequency is Drude's, unscreened. All electrons are taken to have one mean free path λ, which isn't calculated. Correlations that make electrons heavier are left out."], "values": {"plasma_frequency_eV": 4.66, "rms_fermi_velocity_1e5_m_per_s": 5.36, "resistivity_times_mean_free_path_1e-16_ohm_m2": 13.4, "lowest_plasma_frequency_eV": 4.64, "highest_plasma_frequency_eV": 4.67, "resistivity_times_mean_free_path_along_best_axis_1e-16_ohm_m2": 11.1, "resistivity_times_mean_free_path_along_worst_axis_1e-16_ohm_m2": 15.0}, "structure": {"cell": {"a": 3.06, "c": 9.027}, "sites": [["Ti", "2g", 0, 0, 0.1721], ["Ru", "1c", 0.5, 0.5, 0], ["Ru", "2h", 0.5, 0.5, 0.3353], ["Ga", "1b", 0, 0, 0.5]], "relaxed_in": "r²SCAN", "starting_structure": "a calculated one from the Alexandria database"}, "ground_state": {"method": "r²SCAN", "program": "dft", "energy_above_hull_meV_per_atom": 22, "magnetic_order": "none"}, "notes_on_the_results": {"notes": ["The plasma frequency is 4.67 eV in the ab plane and 4.64 along c, with a root mean square of 4.66. On their own k-mesh, these sums have 0.41 states per eV and atom at the Fermi level.", "The resistivity times λ is 15.0 × 10⁻¹⁶ Ω m² in the ab plane and 11.1 along c, with a harmonic mean of 13.4.", "The remaining notes are on the crystal's structure and ground state.", "The crystal lies 22 meV per atom above another structure of this formula, one built by analogy with a form of Ti₂Co₃Ga, in space group P-3m1."]}, "run_times": {"this_property": ["r²SCAN single point with band energies, 4 runs (6 atoms, 486 k-points): from 14 s (bands at 98 k-points) to 35 s (bands at 320 k-points) on 4 vCPUs (Intel Xeon), summing to 84 s.", "r²SCAN single point with band energies (6 atoms, 486 k-points, bands at 528 k-points): 6 s on 16 vCPUs (AMD EPYC).", "BoltzTraP2, band interpolation and Boltzmann transport, 3 runs (6 atoms): from 6 s (5 bands, 98 irreducible k-points) to 7 s (6 bands, 528 irreducible k-points) on 4 vCPUs (AMD EPYC), summing to 20 s.", "Together these used 8.5 vCPU-minutes."]}}